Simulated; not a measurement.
{"formula": "GaVMoO6", "space_group": "P4_2nm", "property": "electric field gradients and quadrupole couplings", "method": {"name": "r²SCAN+U (U = 1 eV on V and 2.7 eV on Mo)", "program": "dft", "known_error": "In our tests on 74 crystals, none a known magnet or with a U, 83 quadrupole couplings lay typically 10% from the measured ones, but small ones can be far off, and in four salts with nearly degenerate d orbitals Fe's Mössbauer splittings were mostly 1.6 to 3 times too large."}, "notes": ["The gradients are for atoms at rest. Vzz is the tensor's principal value of largest size. A coupling is the size of eQVzz/h, for the isotope's tabulated quadrupole moment Q (Stone, IAEA, INDC(NDS)-0833, 2021). A site's number counts its element's sites in the structure's order.", "The gradients are those of the magnetic state, whose order, uneven filling of the orbitals or slight distortion can give a site a gradient or an asymmetry that the structure's symmetry forbids. Where it makes a site's atoms differ, the largest is given. An NQR line leaves out the hyperfine field of that order, which would split it.", "The remaining notes are on the crystal's structure and ground state.", "The gap in r²SCAN+U may be too narrow, but a U on Mo or W can also open a gap in a crystal that is really a metal.", "r²SCAN+U can choose the wrong magnetic order, or give one to a crystal that really has none.", "A U can give moments to a compound with one d electron that really has none, as it does the metal SrVO₃, and VO₂, whose ions really pair."], "caution": "Some of these results are doubtful; see the notes after them.", "structure": {"cell": {"a": 4.502, "c": 9.159}, "sites": [["Ga", "2a", 0, 0, 0], ["V", "2a", 0, 0, 0.3369], ["Mo", "2a", 0, 0, 0.665], ["O", "4c", 0.1957, 0.1957, 0.4982], ["O", "4c", 0.201, 0.201, 0.1691], ["O", "4c", 0.2054, 0.2054, 0.8336]], "relaxed_in": "r²SCAN+U (U = 1 eV on V and 2.7 eV on Mo)", "starting_structure": "a calculated one from the Alexandria database"}, "values": {"sites": {"Ga": {"Vzz_1e21_V_per_m2": -4.24, "asymmetry": 0.68, "Vzz_axis": "at right angles to c (towards a neighbouring O)", "isotope": "69Ga", "quadrupole_coupling_size_MHz": 17.5, "highest_NQR_line_MHz": 9.4}, "V": {"Vzz_1e21_V_per_m2": 4.4, "asymmetry": 0.31, "isotope": "51V", "quadrupole_coupling_size_MHz": 5.53, "highest_NQR_line_MHz": 1.17}, "Mo": {"Vzz_1e21_V_per_m2": -4.34, "asymmetry": 0.13, "isotope": "95Mo", "quadrupole_coupling_size_MHz": 2.31, "highest_NQR_line_MHz": 0.69}, "O1": {"Vzz_1e21_V_per_m2": -3.68, "asymmetry": 0.91, "isotope": "17O", "quadrupole_coupling_size_MHz": 2.28, "highest_NQR_line_MHz": 0.612}, "O2": {"Vzz_1e21_V_per_m2": -3.05, "asymmetry": 0.6, "isotope": "17O", "quadrupole_coupling_size_MHz": 1.89, "highest_NQR_line_MHz": 0.534}, "O3": {"Vzz_1e21_V_per_m2": -3.96, "asymmetry": 0.26, "isotope": "17O", "quadrupole_coupling_size_MHz": 2.45, "highest_NQR_line_MHz": 0.725}}}, "ground_state": {"method": "r²SCAN+U", "program": "dft", "energy_above_hull_meV_per_atom": 18, "magnetic_order": "antiferromagnetic"}, "notes_on_the_results": {"notes": ["By Löwdin's projections, Ga's p orbital along the axis of Vzz holds 0.45 electrons, and the two across it 0.43 each on average. These counts move charge from anions to cations, so they compare only between sites with like neighbours, and to about 0.03 electron. In our tests an imbalance of under 0.2 electron followed the gradient poorly.", "Where the asymmetry is near 1, Vzz's sign and axis say little.", "The remaining notes are on the crystal's structure and ground state.", "The electrons with a U may settle in several states, and this is the lowest that a search found in this cell."]}, "run_times": {"this_property": ["r²SCAN+U single point with electric field gradients (36 atoms, 100 k-points, spin-polarised): 30 s on 16 vCPUs (AMD EPYC).", "r²SCAN+U single point (36 atoms, 100 k-points, spin-polarised): 46 s on 16 vCPUs (AMD EPYC).", "Together these used 20 vCPU-minutes."]}}